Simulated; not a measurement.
{"formula": "Rb2HgPu3O12", "space_group": "P-1", "property": "magnetic ground state among collinear orders", "method": {"name": "r²SCAN+U (U = 1 eV on Pu)", "program": "dft", "known_error": "Our tests don't give its error for the magnetic order of a compound of Np or Pu, and it can choose the wrong order, or give one to a crystal that really has none."}, "notes": ["The moments are spins alone, and a site's is that within a sphere whose radius is about 0.4 of its atom's shortest bond.", "A label such as Pu1 counts that element's sites, in the structure's order.", "The values with spin–orbit coupling rest on a further run, with no atom moved and the spins started along c. All the others leave it out. A small change in an actinide's spin doesn't show that the coupling matters little.", "The moments on plutonium are the spins alone, without the orbital moment, which opposes the spin and is usually as large or larger. The real moments on plutonium, and their order, may be quite different, or they may vanish.", "With spin–orbit coupling a gap in r²SCAN+U is usually too narrow, so it needn't be nearer the real one than the gap without.", "With a U, an order of the f orbitals can distort a crystal far more than it really does."], "caution": "Some of these results are doubtful; see the notes after them.", "values": {"magnetic_order": "ferrimagnetic", "kind_of_order_is_decided_in_this_method": false, "net_moment_μB_per_formula_unit": 2.0, "magnetisation_T": 0.074, "site_moments_μB": {"Pu1": 1.65, "Pu3": -1.25, "Pu2": 1.08, "O5": 0.06, "O6": 0.05, "O3": -0.11, "O1": -0.06, "O2": -0.1, "O4": 0.08}, "with_spin_orbit": {"sizes_of_spin_moments_μB": {"Pu": {"from": 1.03, "to": 1.51}}, "net_spin_moment_μB_per_formula_unit": 1.88}, "without_it_on_the_same_k_points": {"sizes_of_spin_moments_μB": {"Pu": {"from": 1.08, "to": 1.65}}, "net_spin_moment_μB_per_formula_unit": 2.0}, "list_of_orders": [{"order": "the ground state's order (spins opposed in none of the Pu1–Pu2 pairs at 3.90 Å, all of the Pu1–Pu3 pairs at 3.94 Å, all of the Pu2–Pu3 pairs at 3.98 Å, all at 6.24 Å and none of the Pu1–Pu2 pairs at 6.41 Å)", "energy_meV_per_magnetic_atom": -3.7}, {"order": "spins opposed in none of the Pu1–Pu2 pairs at 3.90 Å, all of the Pu1–Pu3 pairs at 3.94 Å, all of the Pu2–Pu3 pairs at 3.98 Å, none at 6.24 Å and all of the Pu1–Pu2 pairs at 6.41 Å", "energy_meV_per_magnetic_atom": -3.5}, {"order": "spins opposed in none of the Pu1–Pu2 pairs at 3.90 Å, half of the Pu1–Pu3 pairs at 3.94 Å, half of the Pu2–Pu3 pairs at 3.98 Å, half at 6.24 Å and all of the Pu1–Pu2 pairs at 6.41 Å", "energy_meV_per_magnetic_atom": -1.7}, {"order": "parallel spins", "energy_meV_per_magnetic_atom": 0}]}, "structure": {"cell": {"a": 7.306, "b": 7.495, "c": 7.505, "alpha": 62.65, "beta": 64.3, "gamma": 64.97}, "sites": [["Rb", "2i", 0.4064, 0.3789, 0.3467], ["Hg", "1a", 0, 0, 0], ["Pu", "1b", 0, 0, 0.5], ["Pu", "1c", 0, 0.5, 0], ["Pu", "1d", 0.5, 0, 0], ["O", "2i", 0.0123, 0.5779, 0.1866], ["O", "2i", 0.0844, 0.1692, 0.532], ["O", "2i", 0.118, 0.7335, 0.7642], ["O", "2i", 0.3124, 0.9719, 0.8806], ["O", "2i", 0.3242, 0.889, 0.2882], ["O", "2i", 0.3307, 0.2922, 0.9862]], "relaxed_in": "r²SCAN+U (U = 1 eV on Pu)", "starting_structure": "a calculated one from the Alexandria database"}, "ground_state": {"method": "r²SCAN+U", "program": "dft", "energy_above_hull_meV_per_atom": 70}, "notes_on_the_results": {"notes": ["By their coarse meshes of k-points, the list's energies can be several meV off.", "The crystal's relaxation moved far from the starting structure.", "The crystal's relaxation began in space group R-3m with 18 atoms in the primitive cell, and didn't keep that symmetry.", "The magnetic order is undecided, since the lowest states are too close to rank with confidence. One of them has opposed spins and no net moment, and the values are for another. Spins are parallel out to 3.90 Å, and opposed in all of the Pu1–Pu3 pairs at 3.94 Å and in all of the Pu2–Pu3 pairs at 3.98 Å. The pairs that O bridges at over 140° are Pu–O–Pu at 3.98 Å (140°), all opposed.", "This is the lowest state found from 21 collinear starts. The list's distances and energies, per Pu, are from rougher runs with fewer k-points, on the structure relaxed from parallel spins. With the full k-points, and relaxed only where that promised a gain, this state lies 3.7 meV per Pu below parallel spins. Relaxing this order promised next to no gain, so its structure is the one to which the parallel start relaxed. The gap depends on the order: in r²SCAN+U and on the same k-points, another state, with opposed spins and no net moment, has a gap that is 0.05 eV wider. The list leaves out further states, from −1.5 up.", "The electrons with a U may settle in several states, and this is the lowest that a search found in this cell. The orbitals with a U have less symmetry than the starting structure, and the atoms were free to follow."]}}